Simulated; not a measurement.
{"formula": "CaScSi2", "space_group": "Amm2", "property": "optical response and colour of a metal", "method": {"name": "r²SCAN", "program": "dft", "known_error": "In our tests on 21 metals, its reflectance near 633 nm missed the measured one by 4 percentage points in the median, but by 19 to 28 in copper, TiN and AuAl₂, and in an earlier test by 38 in VN."}, "notes": ["The spectrum is that of independent particles, without local fields or spin–orbit coupling. The free electrons' damping isn't calculated, but taken as 0.1 eV. The transitions between bands are smeared by 0.1 eV, and their lifetimes, which would smooth peaks and dips, are left out.", "A reflectance is a flat surface's at normal incidence, and the colour is that of its mirror reflection in daylight. They and ε are means over polarisations. The film is free-standing and has that mean ε, and the sunlight is AM1.5G. The sphere is far smaller than the wavelength, and a value for a range is a mean over photon energy.", "The lowest plasmon is taken as the first energy at which ε₁ rises through zero with an ε₂ under 2, or under 5 if that zero is sharp. The strongest peak of energy loss can lie far higher. Over 8 eV ε₁ often grazes zero, so the plasmon can be many eV wide, and another zero could have counted. Its energy hasn't been tested against measurement."], "structure": {"cell": {"a": 3.758, "b": 4.215, "c": 10.439}, "sites": [["Ca", "2a", 0, 0, 0], ["Sc", "2b", 0.5, 0, 0.2772], ["Si", "2a", 0, 0, 0.7228], ["Si", "2b", 0.5, 0, 0.5763]], "relaxed_in": "r²SCAN", "starting_structure": "a calculated one from the Open Quantum Materials Database"}, "values": {"unscreened_plasma_energy_of_free_electrons_eV": 3.19, "least_unscreened_plasma_energy_over_polarisations_eV": 1.48, "polarisation_of_plasmon_and_onset": "along a", "lowest_plasmon_eV": 14.44, "interband_onset_eV": null, "reflectance_percent": {"450 nm": 40, "550 nm": 42, "633 nm": 38, "650 nm": 38}, "permittivity_at_633_nm": {"ε1": 8.3, "ε2": 11}, "interband_ε2": {"0.5 eV": 21, "0.75 eV": 24, "1 eV": 17, "1.25 eV": 9.0, "1.5 eV": 9.9, "2 eV": 11, "3 eV": 15, "5 eV": 8.8}, "colour_CIELAB": {"L*": 70, "a*": -4, "b*": 0, "C*": 4}, "sunlight_absorbed_by_an_opaque_piece_percent": 55, "daylight_through_a_10_nm_film_percent": 32, "width_of_hyperbolic_range_eV": 0.0, "absorption_of_a_small_sphere_in_water_um2_per_um3": {"400 to 700 nm": 12, "700 to 1350 nm": 8.2}, "mean_interband_ε2_from_800_to_2500_nm": 16}, "ground_state": {"method": "r²SCAN", "program": "dft", "energy_above_hull_meV_per_atom": 107, "magnetic_order": "none"}, "notes_on_the_results": {"notes": ["The free electrons' plasma energy is 3.19 eV (4.7 along a, 1.5 along b and 2.5 along c). The plasmon is given for light polarised along a, where the crystal conducts best. That polarisation's ε₁ first rises through zero at 1.33 eV, but with an ε₂ of 7.2 that is too damped to count as a plasmon. The lowest zero that is sharp, or has little loss, is the plasmon at 14.44 eV.", "Up to 8 eV, the mean ε₂ of the transitions between bands has a local peak of 15 at 3.2 eV. For light polarised along a, the ε₂ of the transitions between bands is already over 1 at 0.3 eV, the lowest energy that is looked at, so no onset is given. A clear window, in which it stays under 1 just above the plasmon, is looked for only where the plasmon lies under 5 eV.", "At 633 nm, depending on the polarisation, it reflects 40% along a, 40% along b and 34% along c, a contrast of 6 points.", "Between 0.5 and 5 eV, a small sphere of it in water absorbs with its most prominent peak at 1.27 eV, where its cross-section for each volume is 12 μm² per μm³ and ε is −2.0 + 7.5i for the polarisation that absorbs most. By 5 eV that cross-section has risen further, to 57. The sphere's plasmon needs ε₁ near −3.5 and a small ε₂.", "From 3.40 eV to 4.89 eV, ε₁ is negative for one polarisation and positive for another, and that is the widest of several such stretches. But to count as hyperbolic it has to be larger in size than ε₂ in both, and no such range is 0.05 eV wide. Within that stretch it comes nearest at 4.56 eV, where ε is −1.8 + 8.9i along a, 1.6 + 7.3i along b and −0.10 + 8.2i along c."]}, "run_times": {"this_property": ["r²SCAN single point with independent-particle optics (4 atoms, 720 k-points, 51 bands, k·p interpolation between the k-points): 32 s on 4 vCPUs (AMD EPYC)."]}}